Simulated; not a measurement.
{"formula": "BaCaMgAsP", "space_group": "Cmc2_1", "property": "lattice thermal conductivity", "of": {"temperature_K": 300}, "method": {"name": "the phonons' Boltzmann equation with three-phonon, four-phonon and isotope scattering, and wave-like tunnelling between branches, on forces from r²SCAN+rVV10", "program": "The DFT code, phono3py 4.13 and FourPhonon 1.3, with our own scripts for the force constants", "known_error": "In our test of r²SCAN near 300 K on 44 crystals that are bonded in three dimensions, it lay typically 13% above single crystals' measured values and 50% above polycrystals', and one in ten was off by a factor of 2."}, "notes": ["The crystal is taken as perfectly ordered, and any mixing of its elements on one kind of site, as in a solid solution, would usually lower the conductivity, and greatly if their masses differ widely.", "The conductivity is a mean over directions, for the perfect lattice as it is at 0 K, whether or not that survives to this temperature.", "The force constants were fitted to the forces in 142 randomly displaced supercells, with Born charges found by perturbation theory with r²SCAN.", "The strongest bonds set the cubic forces' share, which says little of a loosely held atom.", "The carriers' medians are weighted by the heat that each mode carries, and that of the free path needn't be the product of the other two. These medians follow whichever modes still carry the heat, so more scattering can raise them.", "Branches are counted from the lowest at each wavevector.", "The phonons' mesh has 810 wavevectors, and a listed mode's share of the heat is that of all its equivalent wavevectors together. The modes nearest Γ also stand for the longer waves that the mesh misses, so their shares, and those of the lowest frequencies, depend on the mesh.", "Tunnelling between branches is in the conductivity, and is left out of the shares of the heat and of the medians.", "Wavevectors q are in the reciprocal axes of the conventional cell. After ≡ comes the shortest equivalent one."], "caution": "The crystal's structure or ground state is in some doubt; see the notes after the results.", "structure": {"cell": {"a": 4.394, "b": 17.381, "c": 7.118}, "sites": [["Ba", "4a", 0, 0.2018, 0], ["Ca", "4a", 0, 0.0287, 0.309], ["Mg", "4a", 0, 0.4066, 0.1412], ["As", "4a", 0, 0.4443, 0.5171], ["P", "4a", 0, 0.1613, 0.5511]], "relaxed_in": "r²SCAN+rVV10", "starting_structure": "a calculated one from the Open Quantum Materials Database"}, "values": {"conductivity_W_per_m_K": 2.7, "conductivity_by_axis_W_per_m_K": {"a": 3.6, "b": 2.0, "c": 2.6}, "isotopically_pure_conductivity_W_per_m_K": 2.8, "conductivity_in_100_nm_grains_W_per_m_K": 1.9, "conductivity_by_axis_within_one_100_nm_grain_W_per_m_K": {"a": 2.6, "b": 1.2, "c": 1.9}, "frequency_below_which_heat_is_carried_in_100_nm_grains_cm-1": {"50%": 60, "90%": 184}, "percent_of_heat_by_the_lowest_three_branches_in_100_nm_grains": 57, "lattice_thermal_diffusivity_mm2_per_s": 1.9, "isochoric_heat_capacity_MJ_per_m3_K": 1.43, "heat_carriers": {"median_free_path_nm": 32, "median_speed_km_per_s": 2.2, "median_lifetime_ps": 11, "percent_of_heat_capacity_that_carries_half_the_heat": 0.94}, "frequency_below_which_heat_is_carried_cm-1": {"50%": 46, "90%": 150}, "percent_of_heat_by_frequency_cm-1": {"0 to 25": 19, "25 to 50": 38, "50 to 75": 15, "75 to 100": 9, "100 to 125": 6, "125 to 150": 2, "150 to 175": 2, "175 to 200": 3, "200 to 225": 1, "over 225": 4}, "percent_of_heat_by_branch": {"1": 20, "2": 23, "3": 27, "4": 3, "5": 4, "6": 2, "7 to 30": 21}, "modes_that_carry_the_most_heat": [{"branch": 3, "at": "q = (1/15, 0, 0)", "equivalent_wavevectors": 2, "frequency_cm-1": 26, "speed_km_per_s": 5.0, "lifetime_ps": 77, "percent_of_heat": 4.5}, {"branch": 2, "at": "q = (1/15, 1/3, 1/9)", "equivalent_wavevectors": 8, "frequency_cm-1": 26, "speed_km_per_s": 2.8, "lifetime_ps": 43, "percent_of_heat": 2.8}, {"branch": 3, "at": "q = (0, 1/3, 1/9)", "equivalent_wavevectors": 4, "frequency_cm-1": 37, "speed_km_per_s": 4.4, "lifetime_ps": 27, "percent_of_heat": 2.5}, {"branch": 1, "at": "q = (1/15, 0, 1/9)", "equivalent_wavevectors": 4, "frequency_cm-1": 18, "speed_km_per_s": 2.2, "lifetime_ps": 120, "percent_of_heat": 2.4}, {"branch": 3, "at": "q = (0, 1/3, 0)", "equivalent_wavevectors": 2, "frequency_cm-1": 30, "speed_km_per_s": 4.5, "lifetime_ps": 35, "percent_of_heat": 2.3}, {"branch": 3, "at": "q = (0, 0, 1/9)", "equivalent_wavevectors": 2, "frequency_cm-1": 20, "speed_km_per_s": 3.5, "lifetime_ps": 76, "percent_of_heat": 2.2}, {"branch": 1, "at": "q = (0, 1/3, 0)", "equivalent_wavevectors": 2, "frequency_cm-1": 16, "speed_km_per_s": 2.5, "lifetime_ps": 100, "percent_of_heat": 2.0}, {"branch": 1, "at": "q = (0, 0, 1/9)", "equivalent_wavevectors": 2, "frequency_cm-1": 14, "speed_km_per_s": 2.6, "lifetime_ps": 120, "percent_of_heat": 2.0}], "heat_capacity_weighted_anharmonic_linewidth_percent_of_frequency": 1.5, "cubic_forces_at_classical_thermal_displacements_percent_of_harmonic": 18, "four_phonon_percent_of_heat_carrying_phonons_scattering": 6, "tunnelling_percent_of_conductivity": 4}, "ground_state": {"method": "r²SCAN+rVV10", "program": "dft", "energy_above_hull_meV_per_atom": 4, "magnetic_order": "none"}, "notes_on_the_results": {"notes": ["The conductivity would be 7% higher without four-phonon scattering, and 1% lower in the relaxation-time approximation.", "Our own correction for the longest sound waves, which phono3py's mesh samples poorly, gives 13% of the conductivity.", "The grains' walls are taken to scatter every phonon. The conductivity in grains includes 0.11 W/(m K) of tunnelling, which was calculated again with the walls' scattering added to the modes' widths. The values by axis within one grain include tunnelling.", "Tunnelling isn't calculated again for the mean values without four-phonon scattering and with one isotope of each element, but is held at 0.10 W/(m K).", "By the fitted force constants, the lowest optical mode at Γ is 66 cm⁻¹, with 62% of its kinetic energy on Ba and 22% on As; and the lowest mode of the waves that double the cell, at q = (1, 0, 1/2) ≡ (0, 1, 1/2), is 41 cm⁻¹, with 74% of its kinetic energy on Ba. A mode can be low because its atoms are heavy, so these shares needn't show which atom is held most loosely.", "A separate calculation of its harmonic spectrum, by frozen waves, found no imaginary mode at its own wavevectors.", "The remaining notes are on the crystal's structure and ground state.", "At its size, the gap in r²SCAN+rVV10 is typically 20 to 40% too narrow, by our tests, and can be under half the real one."]}, "run_times": {"this_property": ["Drawing of randomly displaced supercells: 1 s on 4 vCPUs (AMD EPYC).", "r²SCAN+rVV10 single point, 146 runs: from 5 s (30 atoms, 8 k-points) to 27 s (50 atoms, 24 k-points) on 16 vCPUs, summing to 26 min.", "r²SCAN DFPT permittivity and Born charges with their ground state (10 atoms, 120 k-points, further k-points of its own for the field's response): 30 s on 16 vCPUs (AMD EPYC).", "phono3py and FourPhonon, phonon Boltzmann transport with three-phonon scattering and randomly sampled four-phonon processes, after a fit of force constants to given forces (10 atoms, 810 three-phonon q-points): 3.3 min on 16 vCPUs (AMD EPYC).", "Together these used 8.0 vCPU-hours."]}}